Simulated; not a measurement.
{"formula": "CsCaH2F", "space_group": "P4/mmm", "property": "band gap", "method": {"name": "HSE06, without phonons or spin–orbit coupling, but for the values that name the coupling", "program": "dft"}, "values": {"band_gap_eV": 4.2, "gap_type": "direct", "valence_top_at": "M", "conduction_bottom_at": "M", "least_direct_gap_eV": 4.2, "band_gap_with_spin_orbit_eV": 4.17}, "structure": {"cell": {"a": 4.587, "c": 4.519}, "sites": [["Cs", "1a", 0, 0, 0], ["Ca", "1d", 0.5, 0.5, 0.5], ["H", "2e", 0, 0.5, 0.5], ["F", "1c", 0.5, 0.5, 0]], "relaxed_in": "r²SCAN", "starting_structure": "a calculated one from the Alexandria database"}, "ground_state": {"method": "r²SCAN", "program": "dft", "energy_above_hull_meV_per_atom": 6, "band_gap_eV": 3.54, "magnetic_order": "none"}, "notes_on_the_results": {"notes": ["The gap with spin–orbit coupling is HSE06's, less the 0.03 eV that the coupling takes from the gap in r²SCAN on this structure."], "on_the_method": {"known_error": "In our tests on ten ionic halides to which it gave 4 to 6 eV, HSE06 was 1.1 to 2.6 eV narrower than the measured band gap."}}, "run_times": {"this_property": ["HSE06 single point with band energies (5 atoms, 54 k-points, bands at 2 k-points): 11 s on 16 vCPUs (Intel Xeon).", "r²SCAN+SOC single point with band energies (5 atoms, 5×5×5 k-mesh, with a search for the band edges over many further k-points): 7 s on 16 vCPUs (Intel Xeon).", "Together these used 4.8 vCPU-minutes.", "Of these, the runs added for a study of the band edges with spin–orbit coupling (methods run: r²SCAN+SOC) used 1.9 vCPU-minutes.", "A calculation may also rest on runs that weren't added for it."]}}